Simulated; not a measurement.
{"formula": "Rb2CaPaTe4", "space_group": "P2/m", "property": "refractive index and optical absorption", "method": {"name": "r²SCAN+rVV10 by independent particles, moved to HSE06's gap, without excitons, local fields, phonons or spin–orbit coupling", "program": "dft", "known_error": "We have no test on magnets, and in our tests on 54 other crystals with direct gaps over 1.2 eV, it missed the refractive index measured below the gap by 3% on average."}, "notes": ["Spin–orbit coupling, which is left out, splits a partly filled f shell, and may change the gap and this spectrum markedly.", "The onsets share the error of HSE06's gap. We have no test on such magnets, and in our tests on four magnetic dioxides of actinides HSE06 missed the measured gap by 0.3 eV on average.", "The remaining notes are on the crystal's structure and ground state.", "Few compounds of Pa have been made, so a missing competing phase is likelier than usual.", "A partly filled 5f shell has several states in r²SCAN, and a calculation can end in one that is up to 0.1 eV per atom above the lowest, with another gap and another ranking of the magnetic orders.", "With moments on an open 5f shell, the gap in r²SCAN+rVV10 was typically one to two thirds of HSE06's in our tests, both without spin–orbit coupling, which may narrow them.", "With spin–orbit coupling a gap in r²SCAN+rVV10 is usually too narrow, so it needn't be nearer the real one than the gap without.", "r²SCAN+rVV10 can choose the wrong magnetic order, or give one to a crystal that really has none."], "caution": "Some of these results are doubtful; see the notes after them.", "structure": {"cell": {"a": 7.907, "b": 4.609, "c": 8.806, "beta": 107.46}, "sites": [["Rb", "1a", 0, 0, 0], ["Rb", "1e", 0.5, 0.5, 0], ["Ca", "1f", 0, 0.5, 0.5], ["Pa", "1g", 0.5, 0, 0.5], ["Te", "2m", 0.2451, 0, 0.7033], ["Te", "2n", 0.2728, 0.5, 0.2959]], "relaxed_in": "r²SCAN+rVV10", "starting_structure": "a calculated one from the Alexandria database"}, "values": {"refractive_index_at_long_wavelengths": 2.26, "electronic_permittivity": 5.11, "refractive_index_at_589_nm": 2.42, "refractive_index_at_589_nm_by_polarisation": {"at 35° from c": 2.3, "along b": 2.45, "at 17° from a": 2.5}, "birefringence_at_long_wavelengths": 0.124, "birefringence_at_589_nm": 0.208, "abbe_number": null, "onset_of_direct_absorption_at_1_per_μm_eV": 3.22, "onset_above_band_gap_eV": 1.15, "onset_of_direct_absorption_at_10_per_μm_eV": 3.74, "direct_absorption_at_589_nm_per_μm": 0.21, "efficiency_of_an_ideal_solar_cell_0.5_μm_thick_by_direct_absorption_percent": 8.7}, "ground_state": {"method": "r²SCAN+rVV10", "program": "dft", "energy_above_hull_meV_per_atom": 0, "magnetic_order": "antiferromagnetic"}, "notes_on_the_results": {"notes": ["Every transition is moved up by 1.27 eV, which makes the least direct gap 2.07 eV, as in HSE06. That is also its band gap.", "The transition across r²SCAN+rVV10's least direct gap is forbidden or nearly so: its Kane energy 2|p|²/m is under 0.01 eV. The first transition at that point whose mean Kane energy is 1 eV or more lies 2.17 eV higher.", "Direct absorption that is under 1 per μm, but can still matter in a thick piece, begins at the least direct gap of 2.07 eV.", "Some polarisation reaches 1 per μm at 2.12 eV, and each has done so by 2.73 eV. But they don't all reach it at once until 3.34 eV.", "Up to 9 eV, the mean ε₂, smoothed by 0.1 eV, has peaks of 7.1 at 4.3 eV and 7.6 at 6.9 eV.", "Light of 589 nm lies above the direct gap, so the index there is the real part of a complex one, which we haven't tested and which can change fast with the wavelength. The mean index rises by 0.1037 from 656 to 486 nm, for an Abbe number of 13.7, which doesn't count, since the crystal absorbs at or near those wavelengths.", "Sunlight (AM1.5G) offers 13.1 mA/cm² above the band gap of 2.07 eV, of which a film 500 nm thick on a mirror, with no reflection at its front, absorbs 5.4. With only the radiative loss of a perfect absorber with that gap, a film's efficiency would be 8.7%. That is as uncertain as the absorption near the edge.", "The shift exceeds the gap that it corrects, so the strength of the absorption near the edge is uncertain. Where that absorption is strong, the index is uncertain too, even at long wavelengths. In a magnet one shift for all transitions is crude, and those within an ion's own shell, which colour many such crystals, are missing. With Pa, spin–orbit coupling could lower the edge by anything from almost nothing to about 1.2 eV, and no value from this spectrum is corrected for that. If p, d or f levels of Pa and Te form a band edge, spin–orbit coupling mixes them, which can brighten a weak or forbidden transition, though not one that parity forbids, and can shrink the spread between polarisations. r²SCAN+rVV10 misplaces the f levels of Pa, so the transitions from or to them are unreliable.", "The remaining notes are on the crystal's structure and ground state.", "The ground state's moments on protactinium are the spins alone, without the orbital moments that spin–orbit coupling brings. The real moments on protactinium, and their order, may be quite different, or they may vanish.", "The ground state's band edges weren't searched for again with spin–orbit coupling, so its gap with that may be too wide."]}, "run_times": {"this_property": ["HSE06 single point with band energies, 2 runs (32 atoms, 4 k-points, bands at 5 k-points, spin-polarised): 18 to 24 min each on 32 vCPUs (AMD EPYC).", "PBEsol+U single point, 2 runs (32 atoms, 3 k-points, spin-polarised): 64 s to 3.5 min each on 16 vCPUs (AMD EPYC).", "PBEsol+U single point (32 atoms, 3 k-points, spin-polarised): 42 s on 4 vCPUs (AMD EPYC).", "PBEsol+U search for the lowest filling of the orbitals (32 atoms, 3 k-points, spin-polarised, light settings): 13 min on 4 vCPUs (AMD EPYC).", "r²SCAN+rVV10 single point with independent-particle optics, 2 runs (32 atoms, 36 k-points, spin-polarised): 8.5 min (1 k-point for the optics, 123 empty bands) and 2.1 h (273 empty bands, k·p interpolation between the k-points) on 16 vCPUs.", "Together these used 60 vCPU-hours."]}}